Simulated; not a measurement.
{"formula": "NH4(H3PO4)(H2PO4)", "space_group": "P2_1/c", "property": "relaxed structure and formation energy", "method": {"name": "r²SCAN+rVV10", "program": "dft", "known_error": "On molecular and organic crystals with hydrogen in our tests, none with a Hubbard U, it put 14 formation energies 0.1 eV per atom below their measured enthalpies, and made volumes 5% too small, on average. Its competing phases and elements may have used any of our builds. Put on one zero, their energies agreed within 0.13 meV per atom in nine of ten, but about one magnetic run in fifty ended in another state."}, "notes": ["A learned potential took the relaxation's first steps, and DFT finished it. No distortion of lower symmetry was looked for, except any that an order of spins or orbitals brings, so the crystal may be unstable against one.", "The hull is built from a list of measured and predicted phases of these elements, in the same method. Most of those were relaxed by a learned potential and then loosely by DFT, which in a few left the potential's cell as it was.", "The formation energy leaves out zero-point energy, which matters with so much hydrogen, and in our tests those of compounds rich in N–H bonds lay 0.06 to 0.19 eV per atom below their measured enthalpies.", "The cohesive energy is relative to free atoms, and not to free molecules.", "A label such as H1 counts that element's sites, in the structure's order.", "Our list of phases has no other structure of this formula, so none was compared.", "In a crystal of molecules, the gap in r²SCAN+rVV10 was typically 35 to 45% narrower than by G₀W₀ in our tests."], "values": {"formation_energy_eV_per_atom": -1.438, "energy_above_hull_meV_per_atom": 0, "cohesive_energy_eV_per_atom": 4.22, "band_gap_eV": 6.3, "gap_is_direct": false, "least_direct_gap_eV": 6.32, "density_g_per_cm3": 2.0, "volume_Å3_per_atom": 8.84, "magnetic_order": "none", "dimensions_of_bonding": 0, "is_polar": false, "nearest_neighbours_Å": {"H–O": 1.0, "N–H": 1.02, "P–O": 1.51}, "neighbours": {"N": "4 H (2 at 1.02, 1 at 1.03 and 1 at 1.04 Å)", "H1": "1 O at 1.03 Å, facing 1 O at 1.49 Å (O–H···O 179°)", "H2, H8 and H9": "1 O at 1.00 to 1.01 Å, facing 1 O at 1.57 to 1.64 Å (O–H···O 167 to 173°)", "H3 and H5": "1 N at 1.03 to 1.04 Å, facing 1 O at 1.75 to 1.87 Å (N–H···O 162 to 176°)", "H4": "1 N at 1.02 Å, facing 1 O at 2.46 Å (N–H···O 126°)", "H6": "2 O at 1.06 and 1.39 Å (179° apart)", "H7": "1 N at 1.02 Å, facing 1 O at 2.09 Å (N–H···O 173°)", "P1 and P2": "4 O at 1.51 to 1.58 Å", "O1, O3, O5, O6 and O7": "1 H at 1.00 to 1.06 Å and 1 P at 1.54 to 1.58 Å", "O2 and O4": "1 H at 1.39 to 1.49 Å and 1 P at 1.51 to 1.52 Å", "O8": "1 P at 1.51 Å"}, "lowest_mixture_of_other_formulas": [{"formula": "NH4H2PO4", "space_group": "Fdd2", "share_of_atoms": 0.6, "formation_energy_eV_per_atom": -1.296, "structure_is_from": "the Materials Project"}, {"formula": "H3PO4", "space_group": "P2_1/c", "share_of_atoms": 0.4, "formation_energy_eV_per_atom": -1.641, "structure_is_from": "the Materials Project"}], "energy_above_that_mixture_meV_per_atom": -4}, "measured": ["Measured at an unlisted temperature: a = 10.040 Å, b = 7.628 Å, c = 9.558 Å and β = 102.51° (Zeitschrift für Kristallographie 218, 470, 2003; COD 8103995). The relaxed volume is 1.0% smaller. In the measured cell, the relaxed fractional coordinates put every atom within 0.08 Å of its measured place.", "Measured: volume 8.93 Å³/atom (diffraction)."], "structure": {"cell": {"a": 10.004, "b": 7.602, "c": 9.542, "beta": 102.96}, "sites": [["N", "4e", 0.235, 0.2469, 0.003], ["H", "4e", 0.0742, 0.5069, 0.6825], ["H", "4e", 0.102, 0.7095, 0.0204], ["H", "4e", 0.1833, 0.2269, 0.0835], ["H", "4e", 0.2003, 0.1411, 0.4478], ["H", "4e", 0.2155, 0.1397, 0.9341], ["H", "4e", 0.2653, 0.5472, 0.2323], ["H", "4e", 0.3377, 0.239, 0.5469], ["H", "4e", 0.4193, 0.6864, 0.4854], ["H", "4e", 0.4269, 0.5244, 0.8337], ["P", "4e", 0.0753, 0.6985, 0.3005], ["P", "4e", 0.4446, 0.6933, 0.1948], ["O", "4e", 0.0722, 0.1273, 0.1961], ["O", "4e", 0.0733, 0.7012, 0.6629], ["O", "4e", 0.1093, 0.6614, 0.9243], ["O", "4e", 0.1739, 0.5443, 0.3225], ["O", "4e", 0.3353, 0.547, 0.1638], ["O", "4e", 0.4116, 0.6523, 0.5844], ["O", "4e", 0.4203, 0.1083, 0.3299], ["O", "4e", 0.4576, 0.7275, 0.8422]], "relaxed_in": "r²SCAN+rVV10", "before_relaxation": {"source": "a measured one from the Crystallography Open Database", "space_group": "P2_1/c", "cell": {"a": 10.04, "b": 7.628, "c": 9.558, "beta": 102.51}, "sites": [["N", "4e", 0.2365, 0.2461, 0.0027], ["H", "4e", 0.069, 0.5121, 0.6831], ["H", "4e", 0.0995, 0.7126, 0.0227], ["H", "4e", 0.184, 0.2292, 0.0811], ["H", "4e", 0.2043, 0.1425, 0.4494], ["H", "4e", 0.2205, 0.1377, 0.9345], ["H", "4e", 0.2648, 0.5517, 0.2353], ["H", "4e", 0.3366, 0.2331, 0.5504], ["H", "4e", 0.4216, 0.6917, 0.4843], ["H", "4e", 0.4312, 0.5286, 0.8347], ["P", "4e", 0.0751, 0.6959, 0.3036], ["P", "4e", 0.4439, 0.6891, 0.1934], ["O", "4e", 0.0672, 0.1235, 0.1903], ["O", "4e", 0.071, 0.7034, 0.6684], ["O", "4e", 0.108, 0.6662, 0.9271], ["O", "4e", 0.1748, 0.5462, 0.3245], ["O", "4e", 0.334, 0.55, 0.1662], ["O", "4e", 0.414, 0.6588, 0.5838], ["O", "4e", 0.4246, 0.1013, 0.3323], ["O", "4e", 0.4604, 0.7325, 0.8398]]}}, "notes_on_the_results": {"notes": ["The strongest bonds, judged by their lengths, form separate H₅P₂O₈ and NH₄ groups, and the shortest contact between those is H–O at 1.49 Å. That joins two of one kind of part, and not parts of different kinds. Between atoms other than H it is O–O at 2.52 Å.", "The formation energy is relative to N₂ molecules, H₂ molecules, black P (measured enthalpies usually start from red P or else from white P, which lies higher) and O₂ molecules.", "The relaxed crystal is itself among the listed phases, one from the Materials Project, and the Materials Project or the COD lists a sample in its space group.", "No moments survive from a start with parallel spins.", "The band gap is indirect, from a point near k = (0.03, 0.33, −0.2) to Γ. The least direct gap lies at Γ. Here k is in the reciprocal axes of the conventional cell."]}, "run_times": {"relaxation_and_ground_state": ["The learned potential PET-MAD, first guess at the structure, which DFT may not use (80 atoms): 24 s on 4 vCPUs (AMD EPYC).", "r²SCAN+rVV10 single point (80 atoms, 18 k-points, spin-polarised): 29 s on 16 vCPUs (Intel Xeon).", "r²SCAN+rVV10 relaxation, 2 runs (80 atoms): 21 s (18 k-points, 10 steps) and 27 s (54 k-points, 2 steps) on 16 vCPUs.", "r²SCAN+rVV10 single point with band energies, 2 runs (80 atoms, 18 k-points): 30 s (bands at 69 k-points) and 37 s (bands at 13 k-points) on 16 vCPUs.", "Together these used 40 vCPU-minutes."]}}